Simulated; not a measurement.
{"formula": "Ag2SnSbS4", "space_group": "Pmn2_1", "property": "relaxed structure and formation energy", "method": {"name": "r²SCAN+rVV10", "program": "dft"}, "notes": ["DFT took every step of the relaxation. No distortion of lower symmetry was looked for, except any that an order of spins or orbitals brings, so the crystal may be unstable against one.", "The values with spin–orbit coupling rest on a further run, with no atom moved. All the others leave it out.", "The hull is built from a list of measured and predicted phases of these elements, in the same method. Most of those were relaxed by a learned potential and then loosely by DFT, which in a few left the potential's cell as it was.", "In our tests the cohesive energies of 22 transition metals missed by 0.4 eV per atom on average, and a compound carries its elements' errors in proportion.", "The states at the Fermi level are averaged over about 0.1 eV.", "A label such as S1 counts that element's sites, in the structure's order.", "Our list of phases has no other structure of this formula, so none was compared."], "caution": "Some of these results are doubtful; see the notes after them.", "values": {"formation_energy_eV_per_atom": -0.233, "energy_above_hull_meV_per_atom": 93, "cohesive_energy_eV_per_atom": 3.35, "band_gap_eV": 0.0, "states_at_fermi_level_per_eV_per_atom": 0.43, "unenhanced_sommerfeld_coefficient_mJ_per_K2_per_mol_of_atoms": 1.0, "density_g_per_cm3": 5.82, "volume_Å3_per_atom": 20.83, "magnetic_order": "none", "formation_energy_with_spin_orbit_eV_per_atom": -0.227, "band_gap_with_spin_orbit_eV": 0.0, "states_at_fermi_level_with_spin_orbit_per_eV_per_atom": 0.43, "dimensions_of_bonding": 3, "is_polar": true, "nearest_neighbours_Å": {"Sb–S": 2.51, "Ag–S": 2.69, "Sn–S": 2.71}, "neighbours": {"Ag": "6 S at 2.69 to 2.88 Å [AgS₆ octahedron, angles 83 to 97°]", "Sn": "6 S at 2.71 to 2.86 Å [SnS₆ octahedron, angles 82 to 98°]", "Sb": "6 S (4 at 2.51 to 2.69 and 2 at 3.03 to 3.06 Å)", "S1": "2 Sb at 2.52 and 3.03 Å, 2 Sn at 2.72 and 2.86 Å and 2 Ag at 2.72 Å", "S2": "2 Sb at 2.51 and 3.06 Å, 2 Ag at 2.72 Å and 2 Sn at 2.78 Å", "S3": "1 Sb at 2.69 Å, 4 Ag at 2.69 to 2.88 Å and 1 Sn at 2.71 Å"}, "shortest_distances_of_other_pairs_Å": {"Ag–Sn": 3.81, "Sn–Sb": 3.83, "Ag–Ag": 3.84, "Ag–Sb": 3.84}, "lowest_mixture_of_other_formulas": [{"formula": "AgSbS2", "space_group": "C2/c", "share_of_atoms": 0.5, "formation_energy_eV_per_atom": -0.26, "structure_is_from": "the Materials Project"}, {"formula": "SnS2", "space_group": "P-3m1", "share_of_atoms": 0.375, "formation_energy_eV_per_atom": -0.521, "structure_is_from": "the Materials Project"}, {"formula": "Ag", "share_of_atoms": 0.125}], "energy_above_that_mixture_meV_per_atom": 93, "lower_form_from_a_second_start": {"space_group": "Pmn2_1", "cell": {"a": 10.143, "b": 6.037, "c": 5.957}, "sites": [["Ag", "4b", 0.2484, 0.194, 0], ["Sn", "2a", 0, 0.2992, 0.5219], ["Sb", "2a", 0, 0.7215, 0.022], ["S", "2a", 0, 0.3162, 0.0874], ["S", "2a", 0, 0.7167, 0.604], ["S", "4b", 0.2469, 0.232, 0.5693]]}}, "structure": {"cell": {"a": 10.796, "b": 5.54, "c": 5.574}, "sites": [["Ag", "4b", 0.2503, 0.2387, 0], ["Sn", "2a", 0, 0.259, 0.5183], ["Sb", "2a", 0, 0.742, 0.0093], ["S", "2a", 0, 0.2881, 0.0314], ["S", "2a", 0, 0.7591, 0.5586], ["S", "4b", 0.2507, 0.2517, 0.5168]], "relaxed_in": "r²SCAN+rVV10", "before_relaxation": {"source": "a calculated one from the Alexandria database", "space_group": "Pmn2_1", "cell": {"a": 9.257, "b": 6.596, "c": 6.876}, "sites": [["Ag", "4b", 0.2478, 0.1949, 0], ["Sn", "2a", 0, 0.32, 0.4982], ["Sb", "2a", 0, 0.7214, 0.0097], ["S", "2a", 0, 0.3552, 0.1104], ["S", "2a", 0, 0.679, 0.6231], ["S", "4b", 0.2387, 0.1786, 0.6281]]}}, "notes_on_the_results": {"notes": ["The crystal's relaxation moved far from the starting structure.", "Through its 6 S, Ag shares edges with 4 Ag, 4 Sn and 4 Sb, and corners with 6 Ag (Ag–S–Ag 166 to 177°). Through its 6 S, Sn shares edges with 8 Ag and 4 Sb, and corners with 4 Sn (Sn–S–Sn 171 to 173°) and 2 Sb. Through its 6 S, Sb shares edges with 8 Ag and 4 Sn, and corners with 2 Sn and 4 Sb (Sb–S–Sb 175 to 176°).", "Started from a learned potential's guess instead, DFT relaxes the crystal into another form, with space group Pmn2_1 and 22.80 Å³ per atom, which is 4 meV per atom lower.", "Neighbours in that form: Ag has 6 S (4 at 2.58 to 2.68 and 2 at 3.40 to 3.49 Å) [AgS₆ octahedron, uneven bonds, angles 74 to 105°]. Sn has 4 S (2 at 2.55, 1 at 2.57 and 1 at 2.59 Å) [SnS₄, with angles of 97, 98, 99 and 158°]. Sb has 4 S (1 at 2.48, 1 at 2.49 and 2 at 2.60 Å) [SbS₄, with angles of 95, 96, 98 and 162°]. S1 has 1 Sb at 2.48 Å, 1 Sn at 2.59 Å and 2 Ag at 2.68 Å. S2 has 1 Sb at 2.49 Å, 1 Sn at 2.57 Å and 2 Ag at 2.68 Å. S3 has 1 Sn at 2.55 Å, 4 Ag (2 at 2.58 to 2.60 and 2 at 3.40 to 3.49 Å) and 1 Sb at 2.60 Å. The shortest Ag–Ag distance is 3.79 Å, Ag–Sb 3.81 Å, Ag–Sn 3.86 Å and Sn–Sb 3.92 Å.", "The other values and the later notes are of the crystal, and not of that form.", "The formation energy is relative to fcc Ag, grey Sn, rhombohedral Sb and orthorhombic S₈.", "No lower state came from starting with parallel or opposed spins."], "on_the_method": {"known_error": "On compounds with a large volume per atom in our tests, it missed measured formation enthalpies by 0.06 eV per atom and volumes by 1.7% on average. Its competing phases and elements may have used any of our builds. Put on one zero, their energies agreed within 0.13 meV per atom in nine of ten, but about one magnetic run in fifty ended in another state."}}, "run_times": {"relaxation_and_ground_state": ["The learned potential PET-MAD, first guess at the structure, which DFT may not use (16 atoms): 15 s on 4 vCPUs (AMD EPYC).", "r²SCAN+rVV10 single point, 4 runs (16 atoms): from 22 s (90 k-points, light settings) to 53 s (24 k-points, spin-polarised) on 4 vCPUs (AMD EPYC), summing to 2.3 min.", "r²SCAN+rVV10 single point, 15 runs: from 8 s (16 atoms, 120 k-points, light settings) to 32 s (32 atoms, 72 k-points, spin-polarised, light settings) on 16 vCPUs (AMD EPYC), summing to 3.9 min.", "r²SCAN+rVV10 relaxation, 5 runs (16 atoms): from 10 s (48 k-points, 3 steps) to 50 s (280 k-points, 6 steps) on 16 vCPUs (AMD EPYC), summing to 2.3 min.", "r²SCAN+rVV10 single point with band energies (16 atoms, 144 k-points, bands at 142 k-points): 26 s on 16 vCPUs (AMD EPYC).", "r²SCAN+rVV10 single point with density of states (16 atoms, 64 k-points, 512-point k-mesh for the density of states): 21 s on 16 vCPUs (AMD EPYC).", "r²SCAN+rVV10+SOC single point with density of states (16 atoms, 64 k-points, 512-point k-mesh for the density of states): 70 s on 16 vCPUs (AMD EPYC).", "Together these used 2.4 vCPU-hours."]}}